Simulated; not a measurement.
{"formula": "SrPt4P6", "space_group": "C2/c", "property": "spin–orbit splittings at the band edges", "method": {"name": "r²SCAN with spin–orbit coupling", "program": "dft", "known_error": "In our tests on 11 semiconductors with no atom heavier than tellurium, r²SCAN's split-off energies were typically 5% under the measured ones (in Carrier and Wei, arXiv:cond-mat/0403409), while its gaps are usually too narrow, and its spin splittings have had only one test against measurement (Sakano et al., arXiv:1205.3005)."}, "notes": ["The bands, and so the gap, were made self-consistent with spin–orbit coupling, with no atom moved.", "The crystal has an inversion, which with time reversal keeps every level twofold, so no band's spins are split.", "Coordinates of k are in the reciprocal axes of the conventional cell."], "values": {"r²SCAN_gap_without_the_coupling_eV": 0.53, "r²SCAN_gap_with_the_coupling_eV": 0.57, "valence_top_at": "near k = (0.81, 0.01, 0.15)", "conduction_bottom_at": "near k = (0.51, 0, 0.01)", "valence_spin_splitting_meV": 0, "valence_spin_splitting_coefficient_α_eV_Å": 0, "conduction_spin_splitting_meV": 0, "conduction_spin_splitting_coefficient_α_eV_Å": 0}, "structure": {"cell": {"a": 8.299, "b": 8.016, "c": 11.497, "beta": 90.66}, "sites": [["Sr", "4e", 0, 0.0994, 0.25], ["Pt", "4a", 0, 0, 0], ["Pt", "4b", 0, 0.5, 0], ["Pt", "8f", 0.2148, 0.2076, 0.7502], ["P", "8f", 0.1094, 0.4794, 0.6947], ["P", "8f", 0.1376, 0.2461, 0.9488], ["P", "8f", 0.2493, 0.365, 0.447]], "relaxed_in": "r²SCAN", "starting_structure": "a calculated one from the Materials Project"}, "ground_state": {"method": "r²SCAN", "program": "dft", "energy_above_hull_meV_per_atom": 0, "magnetic_order": "none"}, "notes_on_the_results": {"notes": ["Without the coupling, neither edge is a threefold level that lies clear of the other bands, so no split-off energy is given.", "The remaining notes are on the crystal's structure and ground state.", "At its size, the gap in r²SCAN is typically 20 to 40% too narrow, by our tests, and can be under half the real one."]}, "run_times": {"this_property": ["r²SCAN+SOC single point with band energies (22 atoms, 48 k-points, with a search for the band edges over many further k-points): 42 s on 16 vCPUs (AMD EPYC)."]}}